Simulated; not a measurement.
{"formula": "Li3FeAl2O6", "space_group": "C2/m", "property": "magnetic ground state among collinear orders", "method": {"name": "r²SCAN+U (U = 2.5 eV on Fe)", "program": "dft", "known_error": "On oxides and halides with a U in our tests, it told rightly whether a magnet has a net moment or is an antiferromagnet in 158 of 184, missed measured ordered moments by 0.3 μB on average, and gave an order to 10 of 11 that really have none. Its competing phases and elements may have used any of our builds. Put on one zero, their energies agreed within 0.13 meV per atom in nine of ten, but about one magnetic run in fifty ended in another state."}, "notes": ["The moments are spins alone, and a site's is that within a sphere whose radius is about 0.4 of its atom's shortest bond.", "A label such as O1 counts that element's sites, in the structure's order.", "In our tests on oxides, the gap in r²SCAN with a U missed measured ones by 0.5 eV on average, and was about as often too wide as too narrow."], "caution": "Some of these results are doubtful; see the notes after them.", "structure": {"cell": {"a": 4.946, "b": 8.568, "c": 5.034, "beta": 109.13}, "sites": [["Li", "2a", 0, 0, 0], ["Li", "4g", 0, 0.3312, 0], ["Fe", "2d", 0, 0.5, 0.5], ["Al", "4h", 0, 0.1666, 0.5], ["O", "4i", 0.2245, 0, 0.7204], ["O", "8j", 0.2474, 0.3257, 0.7188]], "relaxed_in": "r²SCAN+U (U = 2.5 eV on Fe)", "starting_structure": "a calculated one from the Materials Project"}, "values": {"magnetic_order": "antiferromagnetic", "kind_of_order_is_decided_in_this_method": true, "net_moment_μB_per_formula_unit": 0.0, "site_moments_μB": {"Fe": [3.99, -3.99], "O1": [0.11, -0.11], "O2": [0.11, -0.11]}, "list_of_orders": [{"order": "the ground state's order (spins opposed in none of the Fe–Fe pairs at 4.95 Å, all at 5.03 Å and all at 5.79 Å)", "energy_meV_per_magnetic_atom": -0.5}, {"order": "spins opposed in 2/3 of the Fe–Fe pairs at 4.95 Å, none at 5.03 Å and all at 5.79 Å", "energy_meV_per_magnetic_atom": -0.3}, {"order": "spins opposed in 2/3 of the Fe–Fe pairs at 4.95 Å, none at 5.03 Å and none at 5.79 Å", "energy_meV_per_magnetic_atom": 0.0}, {"order": "spins opposed in 2/3 of the Fe–Fe pairs at 4.95 Å, all at 5.03 Å and all at 5.79 Å", "energy_meV_per_magnetic_atom": 0.0}, {"order": "parallel spins", "energy_meV_per_magnetic_atom": 0}]}, "ground_state": {"method": "r²SCAN+U", "program": "dft", "energy_above_hull_meV_per_atom": 22}, "notes_on_the_results": {"notes": ["By their coarse meshes of k-points, the list's energies can be several meV off.", "The lowest orders that were compared lie within 1 meV per magnetic atom of each other, so in this method the crystal would order only below about 10 K, if at all, unless other pairs of spins couple more strongly.", "Spins are parallel out to 4.95 Å, and opposed in all of the Fe–Fe pairs at 5.03 Å and in all at 5.79 Å. The spins form alternating (001) layers, 4.8 Å apart.", "This is the lowest state found from seven collinear starts. The list's distances and energies, per Fe, are from rougher runs with fewer k-points, on the structure relaxed from parallel spins. With the full k-points, and relaxed only where that promised a gain, this state lies 0.5 meV per Fe below parallel spins. Relaxing this order promised next to no gain, so its structure is the one to which the parallel start relaxed. The list leaves out further states, from +0.3 up."]}}